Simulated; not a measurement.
{"formula": "Cu2ZnSiS4", "space_group": "Pc", "property": "point defect", "of": {"defect": "interstitial H"}, "method": {"name": "HSE06 supercell at one k-point, with the atoms held where r²SCAN left them after a search in PBEsol, and corrected for its size", "program": "VASP 6.6.1, with our DFT code for the band gap and the permittivities, and pydefect 0.10.1 for the correction", "known_error": "Hydrogen's levels were 0.09 eV from measured ones on average in eight semiconductors, though in wide gaps it came out deep where a shallow state is also seen."}, "notes": ["Charges from +1 to −1 were calculated, in a supercell of 64 atoms whose images lie 11.5 Å apart. There, at one mean-value k-point, away from Γ, VASP relaxed twelve defect structures with PBEsol, and then, with r²SCAN, the best at each charge that the defect held. A relaxation stops, often at its first step in the second functional, once it is predicted to gain under 4 meV more in the first or 8 meV in the second, and that gain is counted. One that runs out of steps may have up to 50 meV left. The size correction (after Kumagai and Oba) uses a static permittivity of 8.5 to 9.0 by axis.", "Only its likeliest places were calculated, so a lower one may have been missed. Only the nearest neighbours are listed, so longer bonds may be left out.", "The remaining notes are on the crystal's structure and ground state.", "r²SCAN puts Cu's and Ag's filled d levels too high, so such a compound's gap is typically 0.6 to 1.1 eV too narrow, and can close."], "caution": "Some of these results are doubtful; see the notes after them.", "values": {"host_band_gap_eV": 3.05, "stable_charges": [1, -1], "transition_levels": [{"charges": "+1/-1", "above_valence_band_eV": 1.3, "below_conduction_band_eV": 1.75}]}, "structure": {"cell": {"a": 6.112, "b": 6.368, "c": 9.575, "beta": 129.64}, "sites": [["Cu", "2a", 0, 0.1542, 0], ["Cu", "2a", 0.2458, 0.329, 0.7508], ["Zn", "2a", 0.747, 0.3254, 0.2467], ["Si", "2a", 0.5033, 0.1732, 0.499], ["S", "2a", 0.1566, 0.175, 0.5034], ["S", "2a", 0.3762, 0.3297, 0.2586], ["S", "2a", 0.6209, 0.1424, 0.9947], ["S", "2a", 0.8625, 0.3263, 0.7397]], "relaxed_in": "r²SCAN", "starting_structure": "a calculated one from the Materials Project"}, "ground_state": {"method": "r²SCAN", "program": "our DFT code", "energy_above_hull_meV_per_atom": 0, "magnetic_order": "none"}, "notes_on_the_results": {"notes": ["VASP then ran HSE06 on four of the defect's structures and on the perfect cell, with the atoms held. Those are the states that were stable in r²SCAN or might become so, and the hybrid hasn't tested any other charge. The valence-band top is the perfect cell's highest level, moved by r²SCAN's step from its k-point to the true top, and the gap of 3.1 eV is HSE06's by our DFT code.", "As the Fermi level rises through the gap, the defect's charge goes from +1 to −1. (+1/−1) lies 1.30 eV above the valence-band top and 1.75 eV below the conduction-band bottom. It takes more than one electron at once (negative U), and there the charge 0 lies 0.43 eV higher.", "Counting from the valence-band top, the study from r²SCAN's energies, in the same gap, has (+1/−1) at 1.31 eV.", "At a charge of +1, it has 1 S at 1.39 Å, and one Cu atom has moved 0.7 Å away from it. At a charge of −1, it has 1 Si at 1.49 Å.", "HSE06 often makes so wide a gap too narrow, by a few tenths of an eV or, in the widest, by over 2 eV, so levels may lie further from one edge or both than is given, and one just inside the true gap may be missed."]}, "run_times": {"this_property": ["Our DFT code, r²SCAN single point (16 atoms, 36 k-points): 18 s on 4 vCPUs (Intel Xeon Platinum 8488C).", "Our DFT code, HSE06 single point with band energies (16 atoms, 36 k-points, bands at 3 k-points): 1.7 min on 16 vCPUs (AMD EPYC).", "Our DFT code, r²SCAN single point with band energies (16 atoms, 64 k-points, bands at 4 k-points): 24 s on 4 vCPUs (AMD EPYC).", "Our DFT code, r²SCAN DFPT Γ-point phonons, permittivity and Born charges with their ground state (16 atoms, 54 k-points, further k-points of its own for the field's response): 7.7 min on 4 vCPUs (Intel Xeon Platinum 8259CL).", "pydefect, finite-size charge corrections, 21 runs: 2 to 4 s each on 4 vCPUs, summing to 50 s.", "Its runs, timed or not, include those on the perfect crystal, and the semilocal search for the defect's structures."]}}